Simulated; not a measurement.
{"formula": "Mg4Ru", "space_group": "I4/m", "property": "electric field gradients and quadrupole couplings", "method": {"name": "r²SCAN", "program": "dft", "known_error": "In our tests on 74 crystals, 83 quadrupole couplings of various elements lay typically 10% from the measured ones, and within 25% four times in five, though small ones can be far off."}, "notes": ["The gradients are for atoms at rest. Vzz is the tensor's principal value of largest size. A coupling is the size of eQVzz/h, for the isotope's tabulated quadrupole moment Q (Stone, IAEA, INDC(NDS)-0833, 2021)."], "caution": "Some of these results are doubtful; see the notes after them.", "values": {"sites": {"Mg": {"Vzz_1e21_V_per_m2": 1.42, "asymmetry": 0.47, "Vzz_axis": "at right angles to c", "isotope": "25Mg", "quadrupole_coupling_size_MHz": 6.81, "highest_NQR_line_MHz": 1.97}, "Ru": {"Vzz_1e21_V_per_m2": -4.76, "asymmetry": 0.0, "isotope": "101Ru", "quadrupole_coupling_size_MHz": 52.9, "highest_NQR_line_MHz": 15.9}}}, "structure": {"cell": {"a": 7.423, "c": 3.39}, "sites": [["Mg", "8h", 0.2297, 0.4135, 0], ["Ru", "2a", 0, 0, 0]], "relaxed_in": "r²SCAN", "starting_structure": "a calculated one from the Alexandria database"}, "ground_state": {"method": "r²SCAN", "program": "dft", "energy_above_hull_meV_per_atom": 51, "magnetic_order": "none"}, "notes_on_the_results": {"notes": ["At Ru, a coarser mesh of k-points may change the gradient by up to a quarter, or by 0.04 × 10²¹ V/m² where it is small.", "The remaining notes are on the crystal's structure and ground state.", "The crystal's relaxation moved far from the starting structure."]}, "run_times": {"this_property": ["r²SCAN single point with electric field gradients (5 atoms, 3,993 k-points): 8 s on 16 vCPUs (AMD EPYC).", "r²SCAN single point with electric field gradients (5 atoms, 2,187 k-points): 12 s on 4 vCPUs (AMD EPYC).", "Together these used 2.9 vCPU-minutes."]}}